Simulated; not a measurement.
{"formula": "SmAlO3", "space_group": "Pnma", "property": "core-level shift in X-ray photoemission", "of": {"line": "Sm 3d", "reference": "fcc samarium, in space group 225"}, "method": {"name": "r²SCAN without spin–orbit coupling, with a core electron taken out of one atom in a supercell of 80 atoms, and the valence electrons relaxed (ΔSCF). Our own script subtracts the reference crystal's result", "program": "VASP 6.6.1, with our DFT code and pydefect 0.10.1 for a charged supercell's images", "known_error": "We have set no line of Sm against a measurement, and it may miss by more than other elements' did. In our tests on 16 lines of oxides with a gap, 11 shifts were 0.4 to 1.5 eV above the measured ones, by 1.1 on average, and the others, which were Ti's and those of the narrow-gap Bi₂O₂Se, were up to 0.8 below them."}, "notes": ["The hole leaves the supercell charged. The screening part includes a correction of +0.54 eV for its periodic images, with the electrons' permittivity of 4.0 to 4.2 that our DFT code gives in r²SCAN.", "Counted from the valence band's top, as the known error's measurements of such crystals are too, a shift tells as much of that top as of the atom's charge. Counted from the Fermi level, as most spectra are, the line would lie higher by up to that top's real distance from the conduction band. The top is r²SCAN's, whose error differs between kinds of state, so a small shift between two crystals with unlike tops may be the functional's.", "The 4f electrons of Sm are held in the core, so the line is counted from a valence band's top that leaves out their levels, though those may be the real crystal's highest filled ones.", "The 4f shell of Sm is frozen as in the trivalent ion, so it neither screens a hole nor couples to it. A real line is a multiplet, and lies several eV away if the ion has another valence.", "A positive shift is a higher binding energy than the reference's. The initial-state part is from the level's depth in the ground state, and the screening part is positive where the hole is screened less well than in the reference. Satellites, vibrations and surfaces are left out.", "The level's depth is from the crystal's own cell, and the screening part from two runs of the supercell with the same settings, with the hole and without. There the hole's atom is a species of its own, and the others may have softer PAW files.", "The reference was calculated at its structure as relaxed in r²SCAN.", "The remaining notes are on the crystal's structure and ground state.", "Sm is calculated as trivalent, with its 4f electrons held in the core, so their moment and levels are left out. Its PAW file is pslibrary's, regenerated with an added f projector that was set by agreement with VASP.", "Sm's empty 4f level may really lie below the conduction band, and narrow the gap.", "The gap in r²SCAN is usually too narrow, unless a real 4f level lies inside it."], "values": {"binding_energy_shift_eV": -0.42, "initial_state_part_eV": -2.8, "screening_part_eV": 2.38, "counted_from": "the valence band's top", "reference_counted_from": "the Fermi level"}, "structure": {"cell": {"a": 5.291, "b": 7.47, "c": 5.283}, "sites": [["Sm", "4c", 0.0292, 0.25, 0.4927], ["Al", "4a", 0, 0, 0], ["O", "4c", 0.4896, 0.25, 0.568], ["O", "8d", 0.2229, 0.5364, 0.7237]], "relaxed_in": "r²SCAN", "starting_structure": "a measured one from the Crystallography Open Database"}, "ground_state": {"method": "r²SCAN", "program": "our DFT code", "energy_above_hull_meV_per_atom": 0, "magnetic_order_without_4f_moments": "none"}, "notes_on_the_results": {"notes": ["Only the shift is given, since we have no measured line of the reference to set a scale."]}, "run_times": {"this_property": ["Our DFT code, r²SCAN DFPT permittivity and Born charges with their ground state (20 atoms, 54 k-points): 61 s on 16 vCPUs (AMD EPYC).", "pydefect, image-charge correction: 2 s on 4 vCPUs (AMD EPYC).", "Its runs, timed or not, include those on its reference."]}}